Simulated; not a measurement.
{"material": "amorphous Si₇₉Sr₁₄Ba₇ oxynitride with 15% N", "family": "silicate glasses and oxynitrides", "design": {"base": "Si", "second": "Sr", "second_percent": 14, "third": "Ba", "third_percent": 7, "fourth": null, "fourth_percent": 0, "nitrogen": 15}, "nominal_atomic_percent": {"Ba": 2.63, "N": 9.37, "O": 53.11, "Si": 29.64, "Sr": 5.25}, "method": "One cell of this glass, which learned potentials quenched from the melt and DFT then relaxed. One cell's values scatter about the glass's. Springs kept the hot anions from pairing. So fast a quench leaves more disorder than a real glass has, and the composition may really crystallise or unmix. VASP then calculated the cells in r²SCAN+rVV10 at one k-point, without spin. A cell counts as relaxed if no force is over 0.15 eV/Å. A learned potential proposes how the ions follow a strain or a field, and directions in which it slides are pinned. That can leave one cell's modulus a fifth too high. The moduli are Voigt's averages, an upper bound. Neighbours are counted within 1.32 times the cation's usual distance to its three nearest anions, and their means are over the cations. The mean bond length averages each kind of bond's median. The formation energy is from the elements' crystals and molecules, whose runs had their own cutoff and k-meshes, with no correction. The electrons' responses are plain r²SCAN's. The spectrum is of independent electrons on a finer mesh, with the empty bands raised by HSE06's shift. Tauc's line is fitted where α is 30,000 to 200,000 per cm, and no gap is given where it ends well below the cells' lowest transitions. The index is at 633 nm, from ε∞ in a finite field, with that spectrum's dispersion.", "check_against_measurements": {"summary": "Against measurements on dense films and bulk glasses of oxides and oxynitrides, this method's mean error, and its root-mean-square error in a change, were: density 1% low and 5% (45 cases); Young's modulus 18% low and 21% (29 cases); index 1% high and 3% (34 cases); dielectric constant κ 3% low and 37% (76 cases); Tauc gap 13% low and 23% (31 cases, and 1 with no value). Over amorphous materials of all sorts, they were 1% high and 2% for 50 bond lengths, and 1% high and 13% for 53 coordination numbers. No formation energy or thermal conductivity was compared.", "properties": {"density": {"bar": "met", "least_change_taken_as_resolved": "12%"}, "Young's modulus": {"bar": "missed, with an error in a change of 21% (23% among films), against a bar of 11% and 64% for predicting no change", "least_change_taken_as_resolved": "26%"}, "refractive index": {"bar": "missed, with an error in a change of 4.1% among films, against a bar of 3.5% and 19% for predicting no change", "least_change_taken_as_resolved": "7%"}, "dielectric constant κ": {"bar": "missed, with an error in a change of 37% (45% among films), against a bar of 15% and 90% for predicting no change", "least_change_taken_as_resolved": "57%"}, "Tauc gap": {"bar": "missed, with an error in a change of 23%, against a bar of 9% and 39% for predicting no change", "least_change_taken_as_resolved": "26%"}, "mean bond length": {"bar": "missed, with an error in a change of 2.7% among films, against a bar of 2% and 22% for predicting no change", "least_change_taken_as_resolved": "4%"}, "mean coordination number": {"bar": "missed, with an error in a change of 13% (15% among films), against a bar of 10% and 69% for predicting no change", "least_change_taken_as_resolved": "17%"}}}, "atoms_in_the_cell": {"Ba": 3, "N": 10, "O": 55, "Si": 31, "Sr": 5}, "density_g_per_cm3": 3.166, "youngs_modulus_gpa": 88.74, "mean_coordination": 4.59, "mean_bond_length_angstrom": 1.967, "formation_energy_ev_per_atom": -2.739, "static_dielectric_constant": 6.675, "refractive_index": 1.651, "tauc_gap_ev": 5.679, "bulk_modulus_gpa": 58.644, "shear_modulus_gpa": 35.559, "electronic_dielectric_constant": 2.679, "hse06_gap_between_levels_at_gamma_ev": 4.593, "failures": [], "structure_from_the_learned_potential": {"cubic_cell_side_angstrom": 11.315, "positions_angstrom": {"Ba": [[5.243, 6.243, 2.973], [5.72, 10.558, 2.683], [10.622, 7.529, 6.463]], "N": [[5.29, 8.106, 8.338], [1.822, 1.904, 9.828], [8.473, 2.001, 8.961], [7.492, 3.666, 6.747], [2.592, 6.95, 3.005], [3.906, 0.018, 10.221], [2.223, 1.259, 4.123], [2.489, 7.377, 0.17], [1.465, 9.41, 2.144], [2.441, 0.856, 1.276]], "O": [[11.101, 0.197, 1.505], [8.285, 3.37, 2.154], [4.905, 2.616, 10.193], [6.123, 4.648, 9.108], [2.29, 3.32, 2.556], [4.157, 5.091, 11.098], [11.265, 1.302, 8.138], [1.521, 4.799, 0.65], [4.547, 1.901, 2.867], [4.427, 3.812, 4.732], [0.032, 6.256, 8.424], [11.097, 4.219, 9.931], [1.172, 3.762, 7.85], [1.145, 9.026, 7.656], [11.248, 7.583, 3.501], [7.295, 6.43, 7.511], [6.895, 8.334, 3.277], [7.175, 0.619, 6.936], [0.25, 0.449, 5.699], [6.804, 2.661, 4.299], [10.918, 3.174, 2.014], [7.592, 10.035, 5.248], [6.743, 9.839, 0.436], [0.464, 5.175, 3.095], [9.206, 8.748, 0.193], [3.401, 8.349, 6.354], [10.551, 10.111, 3.622], [4.815, 1.392, 7.905], [4.147, 8.801, 1.736], [2.658, 10.786, 6.247], [9.625, 1.335, 3.355], [7.725, 6.618, 1.072], [2.164, 1.832, 6.826], [9.015, 3.934, 11.168], [6.385, 0.378, 9.646], [9.402, 1.868, 6.377], [8.591, 7.625, 5.148], [1.356, 10.683, 10.965], [5.051, 1.143, 5.286], [8.638, 10.737, 1.907], [1.216, 9.108, 5.008], [9.274, 3.743, 4.383], [5.243, 10.274, 6.747], [5.88, 8.046, 5.627], [7.45, 7.585, 9.887], [2.188, 5.474, 9.569], [7.773, 9.105, 7.741], [8.774, 4.858, 8.759], [9.561, 10.725, 7.064], [8.817, 11.149, 10.585], [9.743, 6.444, 10.672], [7.183, 5.304, 4.399], [6.386, 4.151, 0.411], [7.564, 1.804, 0.214], [1.233, 6.111, 5.337]], "Si": [[2.615, 5.739, 11.119], [7.747, 3.345, 0.645], [7.774, 1.028, 10.088], [9.65, 4.939, 10.079], [8.144, 2.171, 7.365], [9.97, 11.248, 2.648], [7.268, 8.422, 4.821], [4.922, 1.108, 9.533], [0.824, 4.977, 8.882], [2.696, 8.075, 1.753], [1.878, 0.725, 5.604], [2.498, 0.679, 10.756], [7.335, 4.89, 8.014], [5.167, 2.488, 4.313], [10.479, 0.742, 6.82], [2.863, 1.763, 2.704], [5.434, 0.53, 6.71], [1.405, 2.144, 8.251], [9.59, 2.911, 3.011], [1.22, 6.489, 3.789], [2.086, 9.284, 6.403], [8.29, 10.086, 0.436], [6.907, 7.794, 8.359], [4.918, 8.646, 6.816], [0.999, 4.114, 2.008], [5.333, 4.146, 10.462], [7.997, 10.384, 6.772], [7.65, 3.914, 4.966], [1.306, 10.877, 1.3], [8.419, 7.322, 11.173], [0.525, 9.114, 3.549]], "Sr": [[0.678, 8.279, 9.893], [2.188, 3.904, 5.386], [4.783, 8.984, 10.642], [8.952, 6.421, 3.111], [10.71, 1.776, 10.644]]}}, "structure_relaxed_by_dft": {"cubic_cell_side_angstrom": 11.285, "positions_angstrom": {"Ba": [[5.265, 6.137, 2.795], [5.696, 10.505, 2.78], [10.614, 7.519, 6.489]], "N": [[5.246, 8.115, 8.311], [1.776, 1.906, 9.822], [8.456, 1.938, 8.933], [7.445, 3.662, 6.752], [2.643, 6.954, 2.99], [3.821, 11.259, 10.061], [2.175, 1.538, 4.063], [2.577, 7.417, 0.14], [1.399, 9.319, 2.094], [2.486, 0.712, 1.251]], "O": [[11.075, 0.199, 1.525], [8.284, 3.246, 2.177], [4.85, 2.569, 10.199], [6.109, 4.615, 9.176], [2.434, 3.226, 2.056], [4.13, 5.044, 11.176], [11.231, 1.271, 8.087], [1.386, 5.046, 0.756], [4.581, 1.838, 2.805], [4.433, 3.845, 4.573], [0.103, 6.297, 8.484], [11.044, 4.211, 9.943], [1.132, 3.756, 7.853], [1.153, 9.17, 7.573], [11.257, 7.399, 3.466], [7.228, 6.407, 7.527], [6.93, 8.234, 3.252], [7.156, 0.626, 6.874], [0.255, 0.486, 5.615], [6.799, 2.646, 4.298], [10.908, 3.281, 2.073], [7.549, 9.994, 5.196], [6.666, 9.857, 0.502], [0.891, 4.905, 3.418], [9.094, 8.685, 0.361], [3.372, 8.374, 6.294], [10.451, 9.969, 3.559], [4.826, 1.447, 7.858], [4.125, 8.874, 1.751], [2.679, 10.798, 5.952], [9.699, 1.334, 3.429], [7.562, 6.528, 1.044], [2.159, 1.827, 6.807], [8.943, 3.88, 11.152], [6.331, 0.335, 9.595], [9.376, 1.883, 6.345], [8.576, 7.588, 5.178], [1.277, 10.648, 10.895], [5.008, 1.177, 5.251], [8.578, 10.805, 1.928], [1.155, 9.052, 4.94], [9.245, 3.775, 4.403], [5.211, 10.278, 6.714], [5.843, 8.039, 5.599], [7.424, 7.629, 9.869], [2.216, 5.366, 9.613], [7.743, 9.094, 7.706], [8.751, 4.848, 8.75], [9.542, 10.688, 6.967], [8.766, 11.041, 10.551], [9.657, 6.414, 10.707], [7.139, 5.3, 4.375], [6.324, 4.04, 0.512], [7.531, 1.729, 0.201], [1.37, 6.242, 5.46]], "Si": [[2.608, 5.762, 11.147], [7.711, 3.252, 0.685], [7.733, 0.96, 10.041], [9.588, 4.915, 10.101], [8.12, 2.166, 7.345], [9.943, 11.218, 2.673], [7.245, 8.363, 4.81], [4.876, 1.087, 9.475], [0.824, 4.962, 8.918], [2.716, 8.078, 1.746], [1.866, 0.828, 5.492], [2.463, 0.644, 10.697], [7.29, 4.87, 8.036], [5.161, 2.485, 4.239], [10.454, 0.743, 6.749], [2.897, 1.751, 2.591], [5.416, 0.558, 6.666], [1.384, 2.13, 8.231], [9.606, 2.911, 3.062], [1.355, 6.443, 3.874], [2.072, 9.329, 6.28], [8.221, 10.066, 0.499], [6.861, 7.795, 8.341], [4.883, 8.646, 6.786], [1.092, 4.101, 2.031], [5.293, 4.09, 10.515], [7.969, 10.355, 6.714], [7.613, 3.921, 4.969], [1.277, 10.794, 1.272], [8.325, 7.288, 11.183], [0.466, 8.982, 3.484]], "Sr": [[0.812, 8.342, 9.808], [2.295, 4.014, 5.526], [4.773, 8.988, 10.625], [8.864, 6.463, 3.084], [10.641, 1.74, 10.599]]}}, "run_times": ["melt and quench on the learned potential PET-MAD-S 1.6 (with VASP's single points, to correct its pressure), 6 runs (96 to 104 atoms): 5,209 to 8,761 s each on 4 vCPUs (AMD EPYC, Intel Xeon).", "r²SCAN+rVV10 relaxation in VASP, 6 runs (96 to 104 atoms): 318 to 802 s each on 16 vCPUs (AMD EPYC, Intel Xeon).", "r²SCAN response to a field in VASP, 4 runs (96 to 104 atoms): 1,364 to 3,123 s each on 16 vCPUs (AMD EPYC, Intel Xeon).", "r²SCAN+rVV10 force constants in VASP, 4 runs (96 to 104 atoms): 475 to 1,116 s each on 16 vCPUs (AMD EPYC, Intel Xeon).", "r²SCAN+rVV10 elastic constants in VASP, 6 runs (96 to 104 atoms): 668 to 1,673 s each on 16 vCPUs (AMD EPYC, Intel Xeon).", "HSE06 levels in VASP, 4 runs (96 to 104 atoms): 243 to 401 s each on 16 vCPUs (AMD EPYC, Intel Xeon).", "r²SCAN optical spectrum in VASP, 4 runs (96 to 104 atoms): 637 to 969 s each on 16 vCPUs (AMD EPYC, Intel Xeon)."]}